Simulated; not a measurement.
{"stack_from_the_bottom_up": "Rh(111) | 7 atomic planes of N-terminated TiN(111) | Rh(111)", "subject": "The electrical resistance and the adhesion of a thin crystalline layer between two conductors, as at the floor of a via in a chip's wiring.", "series": ["Conductors on both sides of 7 atomic planes of N-terminated TiN(111) (what changes is the conductor, and with it the match of the lattices)", "Rh(111) | 7 atomic planes of N-terminated TiN(111) | another conductor (what changes is that conductor, and with it the match of the lattices)", "Films of N-terminated TiN(111) between two crystals of Rh(111) (what changes is the film's thickness)", "Liners between two crystals of Rh(111) (what changes is the liner, which is one sheet, a film of about 1 nm, or a few such films)"], "method": {"structure": "Plane-wave PAW r²SCAN in our DFT code, at 0 K, with a smooth cutoff centred on 510 eV and no spin–orbit coupling. The slab has 139 atoms and 56 Å², with vacuum beyond it and a dipole correction. Its crystals share one plane lattice, at which each bulk was relaxed along the normal. Each lead's outer planes keep that bulk's spacing, and the upper ones move as one block. The rest was relaxed with 16 k-points in the plane and 0.2 eV of Gaussian smearing, without spin.", "search": "The learned potentials PET-MAD-XS and PET-MAD proposed forms, in 540 relaxations and short anneals. Those varied each crystal's translation and twin, and the number of each lead's atoms at its face (by whole formula units), which come from or go to its bulk. 2 of 2 independent searches ended within 0.01 J/m² of PET-MAD's lowest. r²SCAN relaxed 6 forms, and the lowest that kept both leads' crystals whole is given, whose start PET-MAD had put 0.03 J/m² over its own. The faces, their terminations and orientation, and the repeat were chosen, and not searched. The interfaces were kept sharp, so mixing and reaction weren't tried.", "resistance": "Landauer transmission at zero bias between two semi-infinite perfect crystals, from plane-wave PAW DFT in our DFT code, in r²SCAN, PBEsol and LAK (the meta-GGA of Lebeda, Aschebrock and Kümmel), all on one structure. The junction's potential comes from a slab of 229 atoms, with about 15 Å or more of each crystal, k-points that span 38 Å or more, a Gaussian smearing of 0.1 eV and no search for lower electronic states. Each crystal's potential comes from a bulk run of its own. The plane waves fade out smoothly around 510 eV in r²SCAN, 480 eV in PBEsol and 570 eV in LAK. The conductance per area, G, is averaged over the electrons' energies at 300 K, with the atoms at rest, and is summed over 100 inequivalent k-points in r²SCAN, on a fixed mesh of 14×14. With G₁ and G₂ the perfect crystals' ballistic conductances, the specific resistance is 1/G − (1/G₁ + 1/G₂)/2, a formula that takes the arriving electrons' directions to be randomised. 1 fΩ m² is 10⁻¹⁵ Ω m².", "adhesion": "The work of adhesion parts two materials. A bare lead is left with a perfect, pure face, for which any atoms come from or go to its bulk, and a film stays on its other side. The stack has the same layers from both ends, so only its upper side was parted. Each half keeps the stack's plane lattice, and was shaken and relaxed by r²SCAN, with no search for reconstructions. The energies are single points with 28 k-points and 0.15 eV of smearing, extrapolated to none, each with a search for lower electronic states, which tries other magnetic orders in r²SCAN only. PBEsol and RPBE use r²SCAN's structures, scaled evenly to their own mean volume of the two leads."}, "checks_and_errors": {"resistance": "This method missed its lab check. On sharp joins of 27 pairs of elemental metals, the main method differed from the resistances measured in cold, mostly sputtered multilayers by a factor of 1.8 on average, with 16 too high, and several off by over threefold. A magnet counted by a quarter of the sum of its two spins' resistances. Without the 4 pairs that mix most in those samples the mean factor was 1.6. Where two pairs' measurements differ by over 75%, it ordered them rightly 83% of the time. Through a layer of h-BN it was many orders of magnitude under the one measurement, whose transferred sheet may not have been in clean contact. We found no usable measurement for a conducting liner, a residue or a compound's join. As a second code, SIESTA with TBtrans repeated 88 of our smaller junctions in PBEsol, on the same structures and by the same formula. Of those, 53 had a liner or residue, and 81 were drawn at random. It gave no result on 2 more. It hadn't finished 2 more. Our DFT code's whole resistance differed from SIESTA's by a median 1.9%, and by at most 17%.", "adhesion": "Works of adhesion missed our lab check, on 12 similar pairs, nearly all with Cu. Clean cells at 0 K differed from the measurements, most of which were made hot, by 99% of their size on average (10 too high).", "our_tests_of_these_stacks": "In 12 stacks, longer leads with refined k-points moved the resistance by under 4%, but by 9% through graphene. In eight, denser k-points moved the work by under 1%. Relaxing 4 Å more of each lead moved the work by up to 3%, and the resistance by up to 4% in six joins and by 5, 9 and 21% through three crystalline films. In 11 such stacks drawn at random, a search of twice the effort from another seed found a form over 0.01 J/m² lower once, by 0.08 J/m². The match matters more: Mo(001) | TiN(001) | Mo(001) had about three times the resistance and twice the adhesion with Mo[100] along TiN[110], atom for atom, as with their cube axes aligned, at 8:9 cells.", "limits": "The film has no vacancies or grain boundaries, and its atoms are at rest, so it lacks a real film's own resistivity, and its resistance needn't rise with its thickness. A real liner is often amorphous, off its formula or oxidised. A small repeat has no widely spaced misfit dislocations, and fixes the crystals' orientation and strain."}, "layers_in_r²SCAN": {"lower Rh": {"crystal": "fcc", "surface_cells": 9, "principal_strains_in_the_plane_percent": [-0.6, -0.6], "strain_along_the_normal_percent": 0.3}, "TiN": {"crystal": "rock salt", "surface_cells": 7, "principal_strains_in_the_plane_percent": [1.2, 1.2], "height_from_its_lowest_atom_to_its_highest_A": 6.96, "mean_and_largest_distance_of_an_atom_from_its_crystal's_site_A": [0.1, 0.25], "least_angle_between_its_closest_rows_of_metal_atoms_and_those_of_the_crystal_below_deg": 19}, "upper Rh": {"crystal": "fcc", "surface_cells": 9, "principal_strains_in_the_plane_percent": [-0.6, -0.6], "strain_along_the_normal_percent": 0.3, "least_angle_between_its_closest_rows_of_metal_atoms_and_those_of_the_crystal_below_deg": 19, "orientation": "the lower lead's, turned by 180° about the normal"}, "atoms_added_to_the_lower_and_the_upper_lead's_perfect_face": [0, 0]}, "resistance": {"by_method": {"r²SCAN": {"specific_resistance_fOhm_m2": 2.2, "conductance_per_fOhm_m2": 0.376, "perfect_crystal's_ballistic_conductance_per_fOhm_m2": 2.19, "percent_of_channels_reflected": 82.9, "change_in_the_resistance_on_every_other_k_point_percent": 2.9}, "PBEsol": {"specific_resistance_fOhm_m2": 2.02, "conductance_per_fOhm_m2": 0.4031, "perfect_crystal's_ballistic_conductance_per_fOhm_m2": 2.18, "percent_of_channels_reflected": 81.5, "change_in_the_resistance_on_every_other_k_point_percent": 3.5}, "LAK": {"specific_resistance_fOhm_m2": 2.3, "conductance_per_fOhm_m2": 0.3642, "perfect_crystal's_ballistic_conductance_per_fOhm_m2": 2.24, "percent_of_channels_reflected": 83.7, "change_in_the_resistance_on_every_other_k_point_percent": 1.4}}, "range_across_methods_as_percent_of_their_mean": 12.7, "what_it_adds_to_a_via_of_10_by_10_nm_in_r²SCAN_ohm": 22.0}, "adhesion": {"TiN | upper Rh": {"work_of_adhesion_J_m2": {"r²SCAN": 2.0, "PBEsol": 2.46, "RPBE": 1.24}, "work_functions_of_the_parted_faces_in_r²SCAN_eV": {"lower half": 6.54, "upper half": 5.16}}}, "other_low_forms": [{"r²SCAN_energy_over_the_given_form_J_m2": 0.01, "r²SCAN_specific_resistance_fOhm_m2": 2.01}], "with_copper_for_comparison": {"Cu(111) | 7 atomic planes of N-terminated TiN(111) | Cu(111)": {"specific_resistance_fOhm_m2": {"r²SCAN": 2.62, "PBEsol": 2.2, "LAK": 2.89}, "work_of_adhesion_J_m2": {"r²SCAN": 1.85, "PBEsol": 2.19, "RPBE": 0.94}}}, "bonds_and_charges_in_r²SCAN": {"lower Rh | TiN": {"spacing_of_the_two_first_layers_A": 1.88, "their_ranges_of_heights_A": [0.15, 0.1], "pairs_of_the_two_materials": {"Rh-N": {"shortest_A": 1.98, "within_2.56_A": {"per_nm2": 12.6, "mean_A": 2.04}}, "Rh-Ti": {"shortest_A": 2.91, "within_3.44_A": {"per_nm2": 34.2, "mean_A": 3.21}}}, "atoms_at_the_interface": {"lower Rh": {"Rh": {"atoms": 9, "mean_bader_charge_e": 0.18, "mean_hirshfeld_moment_muB": -0.01}}, "TiN": {"N": {"atoms": 7, "mean_bader_charge_e": -1.41, "mean_hirshfeld_moment_muB": 0.0}}}}, "TiN | upper Rh": {"spacing_of_the_two_first_layers_A": 1.88, "their_ranges_of_heights_A": [0.09, 0.16], "pairs_of_the_two_materials": {"N-Rh": {"shortest_A": 1.98, "within_2.56_A": {"per_nm2": 12.6, "mean_A": 2.04}}, "Ti-Rh": {"shortest_A": 2.92, "within_3.44_A": {"per_nm2": 34.2, "mean_A": 3.21}}}, "atoms_at_the_interface": {"TiN": {"N": {"atoms": 7, "mean_bader_charge_e": -1.41, "mean_hirshfeld_moment_muB": 0.0}}, "upper Rh": {"Rh": {"atoms": 9, "mean_bader_charge_e": 0.18, "mean_hirshfeld_moment_muB": -0.01}}}}, "the leads' deeper relaxed planes": {"lower Rh": {"Rh": {"atoms": 18, "mean_bader_charge_e": 0.01, "mean_hirshfeld_moment_muB": -0.05}}, "upper Rh": {"Rh": {"atoms": 18, "mean_bader_charge_e": 0.01, "mean_hirshfeld_moment_muB": -0.05}}}, "net_bader_charge_e_per_nm2": {"lower Rh": 3.1, "TiN": -6.1, "upper Rh": 3.1}}, "notes": ["r²SCAN found moments of up to 0.3 μB in the stack, 0.3 μB in the lower half and 0.4 μB in the upper half, counting the slab's far faces. The other methods' single points lost them, so those moments may be an artefact of r²SCAN."], "structure": {"about": "The relaxed slab. Its first 18 atoms and its next 18 are perfect crystal, which the lower and the upper lead continue.", "cell_A": [[8.0143, 0.0, 0.0], [-4.0072, 6.9406, 0.0], [0.0, 0.0, 42.0]], "atoms_A": [["Rh", 2.671, 3.085, 8.702], ["Rh", 1.336, 5.398, 8.702], ["Rh", 4.007, 0.771, 8.702], ["Rh", 5.343, 3.085, 8.702], ["Rh", 4.007, 5.398, 8.702], ["Rh", 6.679, 0.771, 8.702], ["Rh", 0.0, 3.085, 8.702], ["Rh", -1.336, 5.398, 8.702], ["Rh", 1.336, 0.771, 8.702], ["Rh", 1.336, 3.856, 6.5], ["Rh", 0.0, 6.169, 6.5], ["Rh", 2.671, 1.542, 6.5], ["Rh", 4.007, 3.856, 6.5], ["Rh", 2.671, 6.169, 6.5], ["Rh", 5.343, 1.542, 6.5], ["Rh", -1.336, 3.856, 6.5], ["Rh", -2.671, 6.169, 6.5], ["Rh", 0.0, 1.542, 6.5], ["Rh", 2.654, 3.075, 32.554], ["Rh", 3.99, 0.761, 32.554], ["Rh", 1.318, 5.388, 32.554], ["Rh", -0.017, 3.075, 32.554], ["Rh", 1.318, 0.761, 32.554], ["Rh", -1.353, 5.388, 32.554], ["Rh", 5.326, 3.075, 32.554], ["Rh", 6.661, 0.761, 32.554], ["Rh", 3.99, 5.388, 32.554], ["Rh", 1.318, 3.846, 34.756], ["Rh", 2.654, 1.532, 34.756], ["Rh", -0.017, 6.16, 34.756], ["Rh", -1.353, 3.846, 34.756], ["Rh", -0.017, 1.532, 34.756], ["Rh", -2.689, 6.16, 34.756], ["Rh", 3.99, 3.846, 34.756], ["Rh", 5.326, 1.532, 34.756], ["Rh", 2.654, 6.16, 34.756], ["Rh", 6.679, 0.77, 15.178], ["Rh", 5.328, 2.985, 15.307], ["Rh", 4.087, 5.378, 15.323], ["Rh", 1.256, 0.835, 15.31], ["Rh", -0.024, 3.166, 15.324], ["Rh", -1.335, 5.397, 15.228], ["Rh", 3.948, 0.712, 15.323], ["Rh", 2.671, 3.085, 15.253], ["Rh", 1.428, 5.436, 15.309], ["Rh", 5.318, 1.523, 13.079], ["Rh", 4.011, 3.849, 13.091], ["Rh", 2.699, 6.159, 13.077], ["Rh", -0.004, 1.574, 13.08], ["Rh", -1.358, 3.856, 13.084], ["Rh", -2.661, 6.188, 13.086], ["Rh", 2.662, 1.543, 13.091], ["Rh", 1.341, 3.864, 13.091], ["Rh", 0.01, 6.152, 13.084], ["Rh", 4.011, 2.314, 10.883], ["Rh", 2.67, 4.63, 10.883], ["Rh", 5.338, 0.005, 10.875], ["Rh", -1.329, 2.314, 10.875], ["Rh", -2.667, 4.625, 10.883], ["Rh", -0.003, -0.006, 10.876], ["Rh", 1.334, 2.31, 10.883], ["Rh", 0.001, 4.631, 10.882], ["Rh", 2.667, -0.002, 10.883], ["N", 2.049, 6.042, 17.163], ["N", 4.964, 5.095, 17.144], ["N", -0.224, 4.084, 17.14], ["N", 2.662, 3.091, 17.237], ["N", 5.523, 2.148, 17.165], ["N", 0.414, 1.086, 17.161], ["N", 3.246, 0.097, 17.141], ["Ti", 4.947, 0.475, 18.049], ["Ti", 3.786, 6.381, 18.047], ["Ti", -1.345, 5.406, 18.167], ["Ti", 1.488, 4.405, 18.088], ["Ti", 4.386, 3.452, 18.088], ["Ti", -0.748, 2.422, 18.048], ["Ti", 2.112, 1.418, 18.09], ["N", 0.368, 5.734, 19.443], ["N", 3.242, 4.746, 19.446], ["N", -1.917, 3.757, 19.443], ["N", 0.94, 2.768, 19.445], ["N", 3.804, 1.763, 19.446], ["N", 6.67, 0.778, 19.421], ["N", -2.486, 6.725, 19.442], ["Ti", 3.262, 0.12, 20.654], ["Ti", 2.061, 6.064, 20.598], ["Ti", 4.937, 5.097, 20.654], ["Ti", -0.211, 4.059, 20.654], ["Ti", 2.662, 3.092, 20.629], ["Ti", 5.536, 2.127, 20.598], ["Ti", 0.388, 1.085, 20.597], ["N", -1.346, 5.405, 21.831], ["N", 1.519, 4.419, 21.81], ["N", 4.383, 3.419, 21.808], ["N", -0.772, 2.427, 21.808], ["N", 2.085, 1.438, 21.808], ["N", 4.955, 0.45, 21.808], ["N", 3.803, 6.398, 21.808], ["Ti", -2.471, 6.738, 23.199], ["Ti", 0.373, 5.715, 23.201], ["Ti", 3.213, 4.765, 23.17], ["Ti", -1.935, 3.765, 23.204], ["Ti", 0.938, 2.731, 23.169], ["Ti", 3.836, 1.78, 23.17], ["Ti", 6.669, 0.778, 23.088], ["N", 4.913, 5.097, 24.102], ["N", -0.198, 4.039, 24.103], ["N", 2.661, 3.092, 24.015], ["N", 5.557, 2.106, 24.095], ["N", 0.361, 1.077, 24.097], ["N", 3.273, 0.141, 24.096], ["N", 2.069, 6.094, 24.103], ["Rh", 6.66, 0.758, 26.037], ["Rh", 4.069, 5.338, 25.953], ["Rh", 5.333, 2.984, 25.923], ["Rh", 3.904, 0.718, 25.955], ["Rh", 1.393, 5.439, 25.918], ["Rh", 2.655, 3.076, 25.998], ["Rh", 1.238, 0.802, 25.922], ["Rh", -1.355, 5.387, 26.08], ["Rh", -0.012, 3.17, 25.952], ["Rh", 5.305, 1.512, 28.17], ["Rh", 2.68, 6.152, 28.17], ["Rh", 3.998, 3.828, 28.162], ["Rh", 2.634, 1.534, 28.163], ["Rh", -0.007, 6.149, 28.181], ["Rh", 1.329, 3.864, 28.162], ["Rh", -0.027, 1.561, 28.169], ["Rh", -2.686, 6.175, 28.181], ["Rh", -1.369, 3.841, 28.182], ["Rh", 3.992, 2.308, 30.373], ["Rh", 1.312, 6.934, 30.375], ["Rh", 2.648, 4.616, 30.372], ["Rh", 1.321, 2.298, 30.373], ["Rh", -1.354, 6.929, 30.381], ["Rh", -0.018, 4.618, 30.381], ["Rh", 6.667, 2.306, 30.375], ["Rh", 3.989, 6.924, 30.374], ["Rh", 5.326, 4.617, 30.38]]}, "run_times": ["r²SCAN relaxation of a bulk crystal, in our DFT code, 2 runs (1 to 2 atoms): 5 to 6 s each on 8 vCPUs (AMD EPYC).", "r²SCAN relaxation of the bulk crystals on their common plane lattice, in our DFT code (2 atoms): 29 s on 8 vCPUs (AMD EPYC).", "search for the stack's forms with the learned potentials PET-MAD-XS and PET-MAD, 2 runs (139 atoms): 818 to 1,134 s each on 16 vCPUs (AMD EPYC, Intel Xeon).", "r²SCAN relaxation of the stack, in our DFT code, 6 runs (138 to 139 atoms): 389 to 1,640 s each on 16 vCPUs (AMD EPYC).", "r²SCAN single point of a strained bulk crystal, in our DFT code (1 atoms): 20 s on 8 vCPUs (AMD EPYC).", "r²SCAN single point, in our DFT code, 3 runs (45 to 139 atoms): 55 to 170 s each on one H200.", "r²SCAN relaxation of one of the parted halves, in our DFT code, 2 runs (45 to 94 atoms): 13 to 15 s each on one H200.", "r²SCAN single point, in our DFT code (94 atoms): 91 s on one H100.", "PBEsol relaxation of a bulk crystal, in our DFT code (1 atoms): 5 s on 8 vCPUs (AMD EPYC).", "PBEsol single point, in our DFT code, 3 runs (45 to 139 atoms): 13 to 29 s each on one H200.", "RPBE relaxation of a bulk crystal, in our DFT code (1 atoms): 5 s on 8 vCPUs (AMD EPYC).", "RPBE single point, in our DFT code, 3 runs (45 to 139 atoms): 23 to 48 s each on one H200.", "r²SCAN transmission in our DFT code, 2 runs (229 atoms): 106 to 111 s each on one H200.", "PBEsol transmission in our DFT code (229 atoms): 102 s on one H200.", "LAK transmission in our DFT code (229 atoms): 127 s on one H200."]}